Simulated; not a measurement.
{"property": "capture of carriers at a defect's level", "host": "crystalline InGaZnO₄, with Ga and Zn ordered in rows", "formula": "InGaZnO4", "space_group": "P2/m", "defect": "Si on a site of Ga next to a vacancy of O", "symbol": "Si_Ga–v_O", "level": "(+3/+2)", "lies_on": "site 2 of O's 4 kinds (1 Ga and 3 In at a mean 2.15 Å in the crystal)", "series": ["Capture at the levels of Si_Ga–v_O in crystalline InGaZnO₄, with Ga and Zn ordered in rows", "Capture at the (+3/+2) level of Si_Ga in crystalline InGaZnO₄, with Ga and Zn ordered in rows, alone and with a neighbouring defect", "Capture at the (+3/+2) level of v_O in crystalline InGaZnO₄, with Ga and Zn ordered in rows, alone and with a neighbouring defect"], "method": "Every value is calculated by DFT, and not measured, in our plane-wave PAW DFT code. Each is under its method's name: the screened hybrid HSE06; DD-r²SCAN, which is r²SCAN with a share of 1/ε∞ = 0.247 of unscreened exact exchange; the middle-range hybrid HISS; or plain r²SCAN, whose gap is too narrow. The cell has 168 sites, on r²SCAN's lattice, with one mean-value k-point and smooth cutoffs centred on 510 eV (HSE06 and HISS) and 540 eV (DD-r²SCAN and r²SCAN). Each charge's start came from a search of many sites, shapes and spins in r²SCAN and HSE06, on an earlier build. HSE06 relaxed those starts. To find two states that a downhill path joins, one charge's structure is then given the other charge and relaxed. Each method relaxed both states at those spins, and followed each along the line through the minima, with closed shells kept unpolarised. Lower electronic states were searched for at both minima's structures, and not at the other points. The points take a looser SCF tolerance than the default, which moved a test's energy by under 0.2 meV. Where the carrier leaves its orbital on the defect, the difference of the two curves is extended as a straight line. Levels have Kumagai and Oba's correction (Phys. Rev. B 89, 195205), and count from that method's own band edges. The ions beyond the cell are added, as a second vibration that a point charge displaces, to the relaxation energies, Huang–Rhys factors, light, barriers and cross-sections. Cross-sections follow Alkauskas, Yan and Van de Walle (Phys. Rev. B 90, 075202), on each method's anharmonic curves. All take HSE06's electron–phonon coupling with the bands within 26 meV of the edge, uncorrected for the cell's charge, and a point charge's Sommerfeld factor at HSE06's harmonic mean mass. That analysis is by our own code. There is no spin–orbit coupling, dispersion term, vibrational entropy or narrowing of the gap by vibrations.", "lab_check": {"result": "This kind missed most of the marks that were set before it was compared with measurements. Only its levels passed. The figures are HSE06's, mostly for Si, Ge and GaN, and no gate oxide or silicon nitride was checked.", "levels": "Passed in HSE06 and DD-r²SCAN, and missed in the other two. 55 of 57 were found, and missed by 0.13 eV on average (10% of the gap), and by up to 0.67. DD-r²SCAN's missed by 0.13, HISS's by 0.18 and r²SCAN's by 0.28. Differences within a host missed by 0.14 eV, which is 90% of their mean size, though those over 0.2 eV had the right sign in 93% of pairs. The only three in oxides (Ga₂O₃ and ZnO) were all about 0.4 eV too shallow (34 to 71% of their depth). HSE06's gaps of GaN and AlN are 8% too narrow, and the other hybrids' 5 to 16% too wide. Oxides' gaps may be further off.", "relaxation_energies": "Missed. 20 were too large by 0.17 eV on average (53% of the measured mean), as an offset and not a factor, and the other hybrids' were larger still. In GaN about 0.07 eV of that comes from how the measured ones are defined. Changes within a host were good to 28%, and those over 0.1 eV had the right sign in 96% of pairs. Ten phonon energies were 37% too low, largely as they leave out the ions beyond the cell.", "light": "Missed. All 16 energies were too low, by 0.45 eV on average (17%; DD-r²SCAN's missed by 12% and HISS's by 11%) and by up to 1.3 in ZnO, though changes over 0.2 eV within a host all had the right sign. Ten widths in GaN were within 11% on average, but their order was unreliable.", "cross_sections": "Missed badly. 30 of 44 got a value. The 16 that release under three times their relaxation energy were off by a median factor of 10, and by up to 10⁵. The other 14 were off by a median factor of about 6,000, and by up to 10¹⁰ or more, nearly all too low, as were all 7 at attractive centres.", "barriers": "Missed. The cross-sections' own had a value for only 11, which missed by 0.02 eV on average, or as much as their size. Of the 16 classical barriers on the curves, 8 were under 0.1 eV, and the rest were 0.12 to 2.3 eV. So a high barrier or a small cross-section here doesn't show that the real capture is slow."}, "known_error": "A random sample, of 69 levels of 25 defects, was repeated in HSE06 in a cell about twice as large, at one k-point. In gaps over 2 eV the levels moved by 0.3% of the gap on average, the relaxation energies by 1.5% of their mean and the barriers by 5% of theirs. In narrower gaps those were 1.3%, 7% and 27%, the last mostly in a few cases. Cross-sections typically moved under twofold, but at worst by over 10⁵ (in Ge). By the later, fuller set of those repeats, about one in nine distances between the minima, and one in seven Huang–Rhys factors, moved by 10% or more. Searching 26 crossings in all coordinates changed their barriers by about 20% of their mean, and lowered 5 by over 0.1 eV. In a small cell, VASP's HSE06 repeated 172 sums of the two relaxation energies to 0.3% of their mean in the wider gaps, and to 0.5% in the narrower. In one more it ended in another electronic state, and was 55% higher. A barrier that rests on an extended curve is rough. Searching 61 defects again, with three times the random moves, found a lower state at 7 of their 183 stable charges (4%).", "definitions": "Q is the mass-weighted distance along the straight line from the higher charge's minimum (x = 0) to the lower's (x = 1). A charge's relaxation energy is its energy at the other's structure above its own minimum. Its phonon energy is from the cell's curvature along Q about that minimum, and its Huang–Rhys factor counts the phonons in its relaxation. A barrier on the curves is the least classical energy at which the two states meet, with the carrier at its band's edge. Tunnelling or a crossing off the line can make a real activation energy far lower, and a repulsive centre's field adds to it. Marcus's is (released − λ)²/4λ, for the mean relaxation energy λ, where the two are within twofold. A capture is inverted if it releases more than the final charge's relaxation energy. Light's energies are vertical ones, between the level and that band's edge. They're given where they lie in the gap and both charges keep the carrier on the defect, and don't show that it glows. A width is at half height, for a Gaussian. It takes one vibration along the line for all those in the cell, and so is narrower than they would give wherever soft and stiff ones both take part. A cross-section is for direct capture by many phonons alone, into one final structure, and is the coefficient over √(3kT/m), with the density-of-states mass. It leaves out capture through excited or hydrogen-like states, other vibrations, Auger capture and light, so a real one can be far larger. The carrier is taken to be in its band, though many oxides trap holes by themselves. A host's atom between the sites, with an empty site beside it, has sometimes just swung aside by about 1 Å, with its bonds whole. A small v is a vacancy.", "notes_with_values_in_HSE06_unless_they_name_another_method": ["Some of these results are doubtful; see the notes after them."], "band_gap_eV": {"HSE06": 3.02, "DD-r²SCAN": 4.08, "HISS": 4.04, "r²SCAN": 1.79}, "level_above_valence_band_eV": {"HSE06": 2.71, "DD-r²SCAN": 3.32, "HISS": 3.52, "r²SCAN": 1.65}, "distance_between_the_minima_u½Å": {"HSE06": 3.42, "DD-r²SCAN": 3.73, "HISS": 5.12, "r²SCAN": 3.15}, "longest_move_of_an_atom_Å": {"HSE06": 0.17, "DD-r²SCAN": 0.18, "HISS": 0.4, "r²SCAN": 0.16}, "part_of_each_relaxation_energy_from_ions_beyond_the_cell_eV": 0.26, "states": [{"charge": 3, "net_spin_μB": 0, "structure_in_HSE06": "One Si lies 0.42 Å from a 5-fold site of Ga, with 4 O at 1.61 to 1.69 Å. A 4-fold site of O is empty, 2.36 Å from the Si.", "relaxation_energy_eV": {"HSE06": 0.92, "DD-r²SCAN": 1.07, "HISS": 1.16, "r²SCAN": 0.77}, "phonon_energy_meV": {"HSE06": 22, "DD-r²SCAN": 22, "HISS": 18, "r²SCAN": 21}, "Huang_Rhys_factor": {"HSE06": 34.0, "DD-r²SCAN": 41.0, "HISS": 55.0, "r²SCAN": 28.0}}, {"charge": 2, "net_spin_μB": 1, "structure_in_HSE06": "One Si lies 0.42 Å from a 5-fold site of Ga, with 4 O at 1.61 to 1.70 Å. A 4-fold site of O is empty, 2.36 Å from the Si.", "relaxation_is_a_rough_one_from_an_extended_curve_in": "HSE06, DD-r²SCAN, HISS and r²SCAN", "relaxation_energy_eV": {"HSE06": 0.64, "DD-r²SCAN": 0.85, "HISS": 0.96, "r²SCAN": 0.64}, "phonon_energy_meV": {"HSE06": 18, "DD-r²SCAN": 20, "HISS": 19, "r²SCAN": 16}, "Huang_Rhys_factor": {"HSE06": 25.0, "DD-r²SCAN": 33.0, "HISS": 41.0, "r²SCAN": 28.0}}], "electron_capture": {"reaction": "Si_Ga–v_O(+3) + e⁻ → Si_Ga–v_O(+2)", "centre": "attractive", "energy_released_eV": {"HSE06": 0.31, "DD-r²SCAN": 0.76, "HISS": 0.52, "r²SCAN": 0.15}, "barrier_rests_on_an_extended_curve_in": "HSE06, DD-r²SCAN, HISS and r²SCAN", "barrier_on_the_curves_eV": {"HSE06": 0.05, "DD-r²SCAN": 0.0, "HISS": 0.06}, "Marcus's_barrier_eV": {"HSE06": 0.07, "DD-r²SCAN": 0.01, "HISS": 0.07, "r²SCAN": 0.11}, "absorbed_light_that_frees_the_carrier_eV": {"HSE06": 1.23, "DD-r²SCAN": 1.83, "HISS": 1.68, "r²SCAN": 0.92}, "no_cross_section": "No usable electron–phonon coupling was obtained."}, "hole_capture": {"reaction": "Si_Ga–v_O(+2) + h⁺ → Si_Ga–v_O(+3)", "centre": "repulsive", "energy_released_eV": {"HSE06": 2.71, "DD-r²SCAN": 3.32, "HISS": 3.52, "r²SCAN": 1.65}, "Marcus's_barrier_eV": {"HSE06": 1.2, "DD-r²SCAN": 1.46, "HISS": 1.43, "r²SCAN": 0.31}, "emitted_light_eV": {"HSE06": 1.79, "DD-r²SCAN": 2.25, "HISS": 2.36, "r²SCAN": 0.88}, "its_width_at_0_K_eV": {"HSE06": 0.45, "DD-r²SCAN": 0.46, "HISS": 0.43, "r²SCAN": 0.42}, "doubts_on_the_cross_section": "The coupling along the line is very weak, as it is where symmetry forbids it, so other vibrations, or a band just past the edge, may carry the capture. A point charge overstates the repulsion of so heavy or weakly screened a carrier.", "direct_multiphonon_cross_section_at_300_K_cm²": {"HSE06": "under 1e-24", "DD-r²SCAN": "under 1e-24", "r²SCAN": "under 1e-24"}, "in_HSE06": {"coupling_eV_per_u½Å": 0.0005, "coupling_taken_at": "Si_Ga–v_O(+2)", "Sommerfeld_factor_at_300_K": 1.3e-06}}, "agreement_between_methods": {"the_level_lies": {"in the gap's upper half": "HSE06, DD-r²SCAN, HISS and r²SCAN"}, "the_lower_barrier_on_the_curves_is": {"the electron's": "HSE06, DD-r²SCAN, HISS and r²SCAN"}, "the_electron's_capture_is": {"not inverted": "HSE06, DD-r²SCAN, HISS and r²SCAN"}, "the_hole's_capture_is": {"inverted": "HSE06, DD-r²SCAN, HISS and r²SCAN"}, "range_of_λ_among_the_hybrids_as_percent_of_its_mean": 30}, "atoms_in_HSE06": {"orbital_that_takes_the_carrier": "By Löwdin's projections at x = 0.5 and one k-point, which can make like atoms differ, it has 12% on In1 (mostly p), 10% on In2 (mostly p) and 7% on In3 (mostly p), and 18% on the half of the atoms that is furthest from the defect.", "bonds_and_near_distances_that_change_most_Å_from_+3_to_+2": ["In2–In1 3.569 → 3.331", "In3–In2 3.635 → 3.444", "In3–In1 3.618 → 3.432", "O11–Ga1 2.281 → 2.169", "O10–Zn3 2.371 → 2.282", "In1–O8 2.092 → 2.154", "O9–In2 2.094 → 2.153", "Zn1–O5 2.071 → 2.014", "Zn2–O6 2.081 → 2.024"], "shortest_distances_between_a_vacancy's_neighbours_Å": ["In–In 3.57 → 3.33 (3.30 in the perfect crystal)", "In–In 3.62 → 3.43 (3.32 in the perfect crystal)", "In–In 3.64 → 3.44 (3.32 in the perfect crystal)", "In–Si 4.21 → 4.07 (3.61 in the perfect crystal)", "In–Si 4.20 → 4.11 (3.63 in the perfect crystal)", "In–Si 4.26 → 4.10 (3.61 in the perfect crystal)"], "columns": "atom | place at x = 0, in Å from the defect's middle | move to x = 1, in Å | moments at x = 0 and 1, in μB | Bader charges likewise", "nearest_atoms": ["O1 | 1.34 0.78 -0.66 | 0.01 0.00 -0.05 | 0.00 0.01 | -1.55 -1.56", "O2 | -1.37 0.81 -0.80 | -0.01 0.00 -0.03 | 0.00 0.01 | -1.54 -1.55", "O3 | 0.01 -1.58 -0.79 | 0.01 -0.01 -0.04 | 0.00 0.01 | -1.54 -1.55", "O4 | 0.08 0.04 -2.87 | 0.00 -0.01 -0.01 | 0.00 0.00 | -1.51 -1.50", "In1 | -1.81 1.01 2.48 | 0.11 -0.08 -0.09 | 0.00 0.17 | 1.94 1.75", "In2 | -0.03 -2.09 2.52 | -0.01 0.13 -0.10 | 0.00 0.16 | 1.94 1.76", "In3 | 1.81 1.04 2.48 | -0.08 -0.05 -0.05 | 0.00 0.10 | 1.95 1.85", "O5 | -0.02 1.80 3.23 | 0.01 0.07 0.09 | 0.00 0.06 | -1.28 -1.29", "O6 | 1.55 -0.92 3.23 | 0.06 -0.04 0.08 | 0.00 0.06 | -1.28 -1.29", "O7 | -1.64 -0.94 3.36 | -0.08 -0.05 0.09 | 0.00 0.06 | -1.31 -1.31", "O8 | -3.40 1.94 3.46 | 0.08 -0.05 -0.03 | 0.00 0.00 | -1.32 -1.33", "Zn1 | 0.02 1.90 5.29 | 0.00 0.01 0.03 | 0.00 0.01 | 1.36 1.36", "Zn2 | 1.66 -0.96 5.31 | 0.00 -0.01 0.03 | 0.00 0.01 | 1.36 1.36", "O9 | -0.02 -3.96 3.47 | 0.00 0.10 -0.03 | 0.00 0.00 | -1.32 -1.33", "O10 | -1.72 0.92 5.48 | 0.01 -0.01 0.08 | 0.00 0.00 | -1.34 -1.34", "O11 | 1.73 0.98 5.58 | 0.00 0.00 0.09 | 0.00 0.00 | -1.34 -1.34", "Zn3 | -1.62 0.94 7.85 | -0.01 0.00 -0.01 | 0.00 0.00 | 1.36 1.36", "Ga1 | 1.70 0.96 7.86 | 0.01 0.01 -0.02 | 0.00 0.00 | 1.99 1.99"]}, "curves_in_HSE06": {"columns": "x | Q in u½Å | the cell's energy in eV above its own minimum, of Si_Ga–v_O(+3) | of Si_Ga–v_O(+2). Brackets mark a point that the curve leaves out, as one charge's electrons are changing their state there or before it, and a dash one that wasn't obtained.", "points": ["-2.02 | -6.89 | 2.604 | (2.897)", "-1.48 | -5.06 | 1.400 | (1.715)", "-0.97 | -3.30 | 0.598 | (0.921)", "-0.46 | -1.59 | 0.139 | (0.445)", "0.00 | 0.00 | 0.000 | (0.223)", "0.25 | 0.85 | 0.041 | (0.150)", "0.50 | 1.71 | 0.164 | 0.081", "0.75 | 2.56 | 0.369 | 0.024", "1.00 | 3.42 | 0.658 | 0.000", "1.63 | 5.56 | 1.746 | 0.213", "2.03 | 6.92 | 2.707 | 0.621", "2.50 | 8.54 | 4.080 | 1.409", "2.99 | 10.22 | (5.738) | 2.602"]}, "host_crystal": {"primitive_cell_Å": ["6.6346 0.0248 0.0275", "-1.6479 2.8543 0.0000", "1.6985 0.9806 8.6074"], "supercell_matrix": [[-2, -3, 1], [0, 3, -1], [-1, -3, -1]], "nearest_image_Å": 13.2, "means_over_directions_in_r²SCAN": {"optical_permittivity": 4.05, "static_permittivity": 11.9, "mean_longitudinal_optical_phonon_meV": 70}, "masses_of_one_band_and_valley_in_HSE06": {"electron": {"density_of_states": 0.25, "harmonic_mean": 0.25}, "hole": {"density_of_states": 2.1, "harmonic_mean": 1.7}}}, "notes_on_the_results": {"notes_with_values_in_HSE06_unless_they_name_another_method": ["Si_Ga–v_O(+2) is never the lowest charge (a negative U), by at least 0.43 eV: +3 and +1 are equal at 2.28 eV from the valence band's edge, though their lowest states and its own aren't all on one kind of site.", "In the search for starts this pair at +3 and +2 lay above its separated parts at every Fermi level, so there it isn't bound, and would last only while they can't move.", "In HISS an atom ended over 0.25 Å from its start, so the values are for another structure than HSE06's."]}, "run_times": ["HSE06 relaxation and search for lower electronic states in our DFT code, 3 runs (167 atoms): 20 to 28 s each on one H200.", "HSE06 in our DFT code: both charges' relaxations, the points of both curves, and the searches for lower electronic states (167 atoms): 209 s on one H200.", "HSE06 relaxation of the perfect supercell, and band edges in the primitive cell, in our DFT code (168 atoms): 20 s on one H200.", "HSE06 electron–phonon couplings with the band edges in our DFT code (167 atoms): 115 s on one H200.", "DD-r²SCAN in our DFT code: both charges' relaxations, the points of both curves, and the searches for lower electronic states (167 atoms): 240 s on one H200.", "DD-r²SCAN relaxation of the perfect supercell, and band edges in the primitive cell, in our DFT code (168 atoms): 27 s on one H200.", "HISS in our DFT code: both charges' relaxations, the points of both curves, and the searches for lower electronic states (167 atoms): 253 s on one H200.", "HISS relaxation of the perfect supercell, and band edges in the primitive cell, in our DFT code (168 atoms): 41 s on one H200.", "r²SCAN in our DFT code: both charges' relaxations, the points of both curves, and the searches for lower electronic states (167 atoms): 822 s on 32 vCPUs (AMD EPYC).", "r²SCAN relaxation of the perfect supercell, and band edges in the primitive cell, in our DFT code (168 atoms): 18 s on 32 vCPUs (AMD EPYC)."]}